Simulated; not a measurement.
{"formula": "Mg3CuAg2", "space_group": "P4/mmm", "property": "Bader charges", "method": {"name": "r²SCAN, with Bader's analysis of the density", "program": "our DFT code", "known_error": "In our tests on over 100 crystals, our DFT code's and VASP's mean charges of an element differed by 0.01 e in the median, and by about 0.3 e at most, in perchlorates, where our DFT code's match a calculation with all the electrons."}, "notes": ["A Bader charge is not an oxidation state: in a salt it's usually smaller, and in an alloy it also counts how the atoms share the space.", "Our own script averages the atoms' charges, and gives any maximum of the density on a bond between two like atoms of a non-metal or metalloid to those atoms.", "Electrons between the atoms, as in an electride, count as an atom's unless the density has a maximum there."], "structure": {"cell": {"a": 3.225, "c": 9.858}, "sites": [["Mg", "1a", 0, 0, 0], ["Mg", "2g", 0, 0, 0.347], ["Cu", "1d", 0.5, 0.5, 0.5], ["Ag", "2h", 0.5, 0.5, 0.1743]], "relaxed_in": "r²SCAN", "starting_structure": "a calculated one from the Alexandria database"}, "values": {"mean_charges_e": {"Mg": 1.55, "Cu": -1.63, "Ag": -1.51}, "mean_basin_volumes_Å3": {"Mg": 6.1, "Cu": 26.0, "Ag": 29.0}}, "ground_state": {"method": "r²SCAN", "program": "our DFT code", "energy_above_hull_meV_per_atom": 21, "magnetic_order": "none"}, "run_times": {"this_property": ["Our DFT code, r²SCAN single point with Bader charges (6 atoms, 864 k-points): 13 s on 4 vCPUs (AMD EPYC)."]}}